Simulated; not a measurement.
{"material": "amorphous Hf₆₆Ta₂₁Si₁₃ oxide", "family": "amorphous high-κ oxides", "design": {"base": "Hf", "second": "Si", "second_percent": 13, "third": "Ta", "third_percent": 21, "fourth": null, "fourth_percent": 0, "nitrogen": 0}, "nominal_atomic_percent": {"Hf": 21.26, "O": 67.79, "Si": 4.19, "Ta": 6.76}, "method": "One cell of this glass, which learned potentials quenched from the melt and DFT then relaxed. One cell's values scatter about the glass's. Springs kept the hot anions from pairing. So fast a quench leaves more disorder than a real glass has, and the composition may really crystallise or unmix. VASP then calculated the cells in r²SCAN+rVV10 at one k-point, without spin. A cell counts as relaxed if no force is over 0.15 eV/Å. A learned potential proposes how the ions follow a strain or a field, and directions in which it slides are pinned. That can leave one cell's modulus a fifth too high. The moduli are Voigt's averages, an upper bound. Neighbours are counted within 1.32 times the cation's usual distance to its three nearest anions, and their means are over the cations. The mean bond length averages each kind of bond's median. The formation energy is from the elements' crystals and molecules, whose runs had their own cutoff and k-meshes, with no correction. The electrons' responses are plain r²SCAN's. The spectrum is of independent electrons on a finer mesh, with the empty bands raised by HSE06's shift. Tauc's line is fitted where α is 30,000 to 200,000 per cm, and no gap is given where it ends well below the cells' lowest transitions. The index is at 633 nm, from ε∞ in a finite field, with that spectrum's dispersion.", "check_against_measurements": {"summary": "Against measurements on dense films and bulk glasses of oxides and oxynitrides, this method's mean error, and its root-mean-square error in a change, were: density 1% low and 5% (45 cases); Young's modulus 18% low and 21% (29 cases); index 1% high and 3% (34 cases); dielectric constant κ 3% low and 37% (76 cases); Tauc gap 13% low and 23% (31 cases, and 1 with no value). Over amorphous materials of all sorts, they were 1% high and 2% for 50 bond lengths, and 1% high and 13% for 53 coordination numbers. No formation energy or thermal conductivity was compared.", "properties": {"density": {"bar": "met", "least_change_taken_as_resolved": "12%"}, "Young's modulus": {"bar": "missed, with an error in a change of 21% (23% among films), against a bar of 11% and 64% for predicting no change", "least_change_taken_as_resolved": "26%"}, "refractive index": {"bar": "missed, with an error in a change of 4.1% among films, against a bar of 3.5% and 19% for predicting no change", "least_change_taken_as_resolved": "7%"}, "dielectric constant κ": {"bar": "missed, with an error in a change of 37% (45% among films), against a bar of 15% and 90% for predicting no change", "least_change_taken_as_resolved": "57%"}, "Tauc gap": {"bar": "missed, with an error in a change of 23%, against a bar of 9% and 39% for predicting no change", "least_change_taken_as_resolved": "26%"}, "mean bond length": {"bar": "missed, with an error in a change of 2.7% among films, against a bar of 2% and 22% for predicting no change", "least_change_taken_as_resolved": "4%"}, "mean coordination number": {"bar": "missed, with an error in a change of 13% (15% among films), against a bar of 10% and 69% for predicting no change", "least_change_taken_as_resolved": "17%"}}}, "atoms_in_the_cell": {"Hf": 21, "O": 65, "Si": 4, "Ta": 6}, "density_g_per_cm3": 7.832, "youngs_modulus_gpa": 119.662, "mean_coordination": 6.0, "mean_bond_length_angstrom": 2.05, "formation_energy_ev_per_atom": -3.443, "static_dielectric_constant": 13.83, "refractive_index": 1.981, "tauc_gap_ev": 5.266, "bulk_modulus_gpa": 110.917, "shear_modulus_gpa": 45.32, "electronic_dielectric_constant": 3.811, "hse06_gap_between_levels_at_gamma_ev": 5.137, "failures": [], "structure_from_the_learned_potential": {"cubic_cell_side_angstrom": 10.924, "positions_angstrom": {"Hf": [[1.162, 10.573, 2.707], [8.057, 7.907, 0.649], [2.998, 7.735, 1.103], [2.433, 2.603, 8.267], [5.698, 1.657, 9.848], [8.878, 0.302, 0.936], [8.27, 4.373, 5.075], [9.54, 6.31, 7.481], [2.807, 4.979, 10.357], [6.322, 7.345, 6.399], [10.182, 3.075, 10.143], [1.847, 8.05, 8.703], [4.562, 8.415, 3.963], [3.153, 5.542, 3.485], [3.696, 5.326, 6.954], [10.379, 9.337, 5.915], [7.363, 9.283, 8.644], [7.95, 1.382, 7.313], [2.765, 10.756, 10.031], [2.501, 2.75, 4.964], [6.99, 2.655, 1.74]], "O": [[7.369, 9.549, 1.777], [0.583, 2.94, 4.772], [6.528, 8.579, 4.71], [5.11, 6.284, 3.114], [1.344, 1.062, 9.052], [9.608, 1.832, 8.382], [9.985, 7.437, 5.979], [3.921, 4.331, 5.086], [3.19, 3.207, 0.359], [9.031, 9.839, 4.533], [10.097, 4.794, 6.124], [7.18, 6.085, 4.698], [6.959, 4.191, 3.116], [2.468, 1.117, 3.488], [2.839, 3.512, 2.983], [5.033, 1.619, 2.145], [5.901, 8.979, 7.397], [1.347, 5.414, 4.425], [3.881, 1.378, 9.052], [1.594, 6.793, 10.605], [9.711, 4.508, 3.726], [1.301, 8.584, 6.792], [3.13, 8.779, 10.232], [9.997, 7.649, 1.191], [2.099, 0.724, 0.972], [4.424, 6.926, 5.619], [4.392, 6.307, 10.503], [7.498, 0.897, 2.89], [1.17, 3.698, 9.53], [8.826, 6.799, 10.041], [3.596, 9.608, 5.22], [0.95, 10.001, 4.67], [6.714, 5.249, 9.651], [2.182, 3.849, 6.746], [1.654, 9.068, 1.606], [5.281, 6.38, 7.969], [6.455, 7.902, 10.036], [0.377, 10.916, 7.005], [8.005, 2.611, 5.779], [8.778, 2.508, 0.814], [7.397, 6.571, 1.943], [4.687, 8.846, 1.751], [7.61, 5.136, 7.076], [6.999, 0.248, 5.884], [8.638, 9.724, 10.398], [0.633, 9.557, 9.576], [6.873, 2.874, 8.407], [2.71, 1.302, 6.425], [6.792, 0.366, 8.7], [10.253, 0.003, 2.27], [3.843, 4.076, 8.71], [2.553, 6.272, 8.211], [2.82, 5.661, 1.474], [10.484, 4.763, 0.366], [9.081, 4.329, 8.958], [5.359, 10.408, 3.531], [8.014, 7.642, 7.607], [4.587, 0.066, 0.079], [0.004, 6.943, 8.743], [2.931, 9.916, 8.071], [5.992, 3.176, 0.168], [2.905, 7.551, 3.254], [10.305, 0.975, 10.57], [9.04, 10.229, 7.633], [6.868, 0.782, 0.452]], "Si": [[6.649, 5.835, 3.148], [0.07, 4.483, 4.722], [7.502, 4.384, 8.552], [5.683, 6.499, 9.563]], "Ta": [[10.552, 6.522, 10.751], [5.68, 10.548, 1.649], [10.568, 0.05, 8.827], [7.281, 10.392, 4.292], [2.298, 10.281, 6.323], [3.214, 2.064, 1.831]]}}, "structure_relaxed_by_dft": {"cubic_cell_side_angstrom": 10.827, "positions_angstrom": {"Hf": [[1.113, 10.491, 2.622], [8.051, 7.902, 0.562], [3.134, 7.614, 1.039], [2.421, 2.375, 8.244], [5.511, 2.0, 9.622], [8.684, 0.349, 0.929], [8.242, 4.396, 5.013], [9.454, 6.307, 7.454], [2.851, 4.874, 10.252], [6.283, 7.247, 6.316], [10.146, 2.998, 10.058], [1.93, 7.9, 8.588], [4.509, 8.329, 3.887], [3.166, 5.431, 3.453], [3.753, 5.132, 6.893], [10.267, 9.235, 5.817], [7.123, 9.336, 8.473], [7.864, 1.409, 7.227], [2.463, 10.512, 10.195], [2.523, 2.648, 4.922], [6.844, 2.715, 1.72]], "O": [[7.302, 9.532, 1.557], [0.598, 2.874, 4.794], [6.469, 8.524, 4.642], [5.082, 6.223, 3.026], [1.22, 0.957, 9.03], [9.518, 1.782, 8.347], [9.853, 7.338, 5.873], [3.993, 4.163, 5.02], [3.29, 3.113, 0.319], [8.915, 9.833, 4.504], [10.044, 4.745, 6.143], [7.164, 6.116, 4.617], [6.983, 4.221, 3.086], [2.491, 1.007, 3.487], [2.767, 3.44, 2.949], [5.047, 1.766, 2.277], [5.709, 8.889, 7.247], [1.449, 5.342, 4.532], [3.753, 1.145, 9.222], [1.661, 6.734, 10.528], [9.726, 4.535, 3.715], [1.324, 8.36, 6.686], [3.277, 8.644, 10.072], [9.969, 7.624, 1.143], [1.657, 0.994, 1.033], [4.385, 6.74, 5.524], [4.43, 6.243, 10.47], [7.389, 0.859, 2.761], [1.239, 3.616, 9.46], [8.842, 6.817, 9.835], [3.587, 9.447, 5.215], [0.923, 9.882, 4.596], [6.776, 5.305, 9.6], [2.261, 3.721, 6.748], [1.89, 9.232, 1.314], [5.268, 6.297, 7.91], [6.412, 7.919, 9.916], [0.32, 10.642, 7.039], [7.982, 2.62, 5.681], [8.628, 2.482, 0.764], [7.375, 6.586, 1.857], [4.77, 8.714, 1.752], [7.557, 5.188, 6.993], [6.796, 0.33, 5.828], [8.66, 9.765, 10.107], [0.635, 9.348, 9.536], [6.809, 2.973, 8.264], [2.664, 1.21, 6.42], [6.563, 0.516, 8.561], [10.067, 10.684, 2.195], [4.035, 3.753, 8.646], [2.669, 6.042, 8.274], [2.842, 5.54, 1.436], [10.412, 4.708, 0.368], [9.075, 4.304, 8.844], [5.258, 10.357, 3.537], [7.923, 7.696, 7.511], [3.969, 0.202, 0.737], [0.132, 6.784, 8.63], [2.83, 9.797, 8.058], [5.928, 3.362, 0.174], [2.847, 7.475, 3.145], [10.19, 0.95, 10.533], [8.807, 10.23, 7.487], [6.538, 0.854, 0.306]], "Si": [[6.642, 5.849, 3.072], [0.135, 4.436, 4.771], [7.503, 4.429, 8.473], [5.679, 6.491, 9.489]], "Ta": [[10.54, 6.457, 10.628], [5.562, 10.564, 1.669], [10.306, 10.747, 8.855], [7.159, 10.345, 4.273], [2.26, 10.094, 6.302], [3.162, 1.964, 1.79]]}}, "run_times": ["melt and quench on the learned potential PET-MAD-S 1.6 (with VASP's single points, to correct its pressure), 6 runs (96 to 103 atoms): 4,534 to 7,980 s each on 4 vCPUs (AMD EPYC).", "r²SCAN+rVV10 relaxation in VASP, 6 runs (96 to 103 atoms): 300 to 1,024 s each on 16 vCPUs (AMD EPYC, Intel Xeon).", "r²SCAN response to a field in VASP, 4 runs (96 to 103 atoms): 940 to 1,928 s each on 16 vCPUs (AMD EPYC, Intel Xeon).", "r²SCAN+rVV10 force constants in VASP, 4 runs (96 to 103 atoms): 674 to 1,327 s each on 16 vCPUs (AMD EPYC).", "r²SCAN+rVV10 elastic constants in VASP, 5 runs (96 to 103 atoms): 834 to 1,449 s each on 16 vCPUs (AMD EPYC).", "HSE06 levels in VASP, 4 runs (96 to 103 atoms): 261 to 306 s each on 16 vCPUs (AMD EPYC).", "r²SCAN optical spectrum in VASP, 4 runs (96 to 103 atoms): 437 to 767 s each on 16 vCPUs (AMD EPYC, Intel Xeon).", "r²SCAN response to a field in VASP (again, by damped steps, as the Born charges had missed their sum rule) (99 atoms): 1,684 s on 16 vCPUs (Intel Xeon).", "r²SCAN+rVV10 elastic constants in VASP, with no result: 1,272 s on 16 vCPUs (AMD EPYC)."]}